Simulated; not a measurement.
{"property": "XPS core-level shifts at a defect", "host": "silicon", "formula": "Si", "space_group": "Fd-3m", "defect": "Pt on a site of Si next to Sn on a site of Si", "symbol": "Pt_Si–Sn_Si(+2)", "charge": 2, "series": ["Core-level shifts of Sn in silicon"], "method": "Every value is calculated by DFT, and not measured, in the plane-wave PAW program VASP 6.6.1. The cell has 216 sites, on a lattice from r²SCAN in our DFT code, with one mean-value k-point, a cutoff of 320 eV and the PAW files Pt, Si_GW and Sn_d. The start is the lowest state of this charge in an earlier search of many sites, shapes and spins, in r²SCAN and HSE06. Its relaxation is in the meta-GGA r²SCAN, as a closed shell. That state's bonds, charges and core levels are used to choose at most three atoms, within 5.5 Å of the defect. On that structure, r²SCAN, the screened hybrid HSE06 and the GGA PBEsol give each one's binding energy as the difference of two total energies (ΔSCF), without and with a whole core hole. Its electron leaves the cell, the valence electrons relax, and the atoms and the other core electrons are held. The hole has no spin, and there is no spin–orbit coupling. Such an energy holds a constant of the PAW file, so only its shift is given, from a reference in the same supercell. Our own code aligns each cell with the perfect one by its far atoms' core levels, and takes out the potential of a charged defect's images, as Kumagai and Oba's point charges (Phys. Rev. B 89, 195205) in the crystal's calculated static permittivity. The warm-ups start from neutral atoms' density, which in a charged cell draws a harmless warning from VASP's mixer (BRMIX).", "definitions": "A positive shift is to a higher binding energy. It's that between two peaks of one sample, with one Fermi level, in the limit of few defects. A defect that moves the Fermi level also moves all the peaks together, which isn't counted. A charged defect's own potential is counted, with no screening by free carriers or by a nearby defect of the other sign. The initial-state part is from the Kohn–Sham core level in the ground state, and the screening part is the rest, which is negative where the electrons screen the hole better than at the reference. The final state is the one that an SCF with a closed shell reached, and there are no satellites, widths or intensities. Few atoms lie beside a dilute defect, so a shift doesn't show that its peak could be seen. A small v is a vacancy.", "lab_check": "This method missed its lab check, whose mark was a mean miss of 25%. On 36 shifts of a host's atom with one or two known bonds changed, r²SCAN's mean miss was 0.63 eV, or 56% of the measured shifts' mean size (59% in HSE06 and 52% in PBEsol). Of the 34 that were measured at 0.3 eV or more, it gave 33 the right sign and 1 almost no shift, but it gave the smaller shift of Si–H in silicon the wrong sign. All are lines of O, C, Si, Ge or As, so no metal's line was checked, and none was measured at a lone defect in a bulk crystal. They are of the same bond at a surface, at an interface or in a film, where its strain, screening and charge differ. Our shift was too large in 13 of the 14 where our defect was charged (mostly O–H), and too small in 15 of the 22 where it was neutral. On 6 shifts between two forms of a guest, mostly in heavily doped or implanted samples, r²SCAN's mean miss was 2.55 eV (89%), with every sign right. Most of that miss is from two shifts in SiO₂ between forms of opposite charge, which it made about 2.5 times too large.", "known_error": "In our tests in r²SCAN, a cell about twice as large moved 35 shifts at 16 charged defects by a mean 0.02 eV (1.5% of their mean size) and at most 0.08, and 12 shifts at 6 neutral ones by a mean 0.04 eV (6%) and at most 0.15, at a deep defect in silicon. A cutoff of 600 eV with harder PAW files for the light elements moved 20 shifts by a mean 0.01 eV (0.7%). Like atoms' core levels in the perfect cells differ by up to 0.04 eV, and mostly by under 0.01, so a shift of under 0.1 eV means little. Searching 61 defects again, with three times the random moves, found a lower state at 7 of their 183 stable charges (4%).", "notes": ["Of the reference Pt_Si(0): In the search for starts, another spin was too close to this closed shell to tell which is lower.", "With one k-point, atoms that should be alike beside a deep defect in silicon can differ in their places and shifts, and the most shifted of them is the one given. ", "In our tests on a few gas molecules, the frozen core of this PAW file for Si made Si 2p shifts about 10% larger than all-electron ΔSCF's in PySCF with bonds to F or Cl, and about 20% with bonds to O."], "lines": [{"line": "Pt 4f", "atom": "Pt1", "which": "the defect's own Pt", "neighbours_in_r²SCAN": "3 Si at 2.35 Å and 1 Sn at 2.59 Å", "against": "the line of Pt_Si(0) in the same crystal", "no_value": {"r²SCAN": "With the core hole, the far atoms feel about half of the usual charge or less, by a rough test of ours. So unless a filled defect level is only polarised, the valence band may have given the defect much of an electron, leaving a hole spread over the cell, whose energy this cell can't give."}}, {"line": "Sn 3d", "atom": "Sn2", "which": "the defect's own Sn", "neighbours_in_r²SCAN": "3 Si at 2.55 to 2.56 Å and 1 Pt at 2.59 Å", "against": "the line of Sn_Si(0) in the same crystal", "note": "With the hole the far atoms feel only part of the charge that they do of a hole in the perfect crystal (50% in r²SCAN, 64% in HSE06 and 55% in PBEsol). So some charge may have fallen towards that hole, or another final state may lie close by, and this shift is less sure.", "shift_eV": {"r²SCAN": 0.75, "HSE06": 0.89, "PBEsol": 0.67}, "agreement_between_methods": "The three methods agree on the sign. They span 0.22 eV, or 29% of their mean size.", "parts_in_r²SCAN_eV": {"initial_state": 0.91, "screening": -0.16}, "alignment_and_images_included_in_r²SCAN_eV": 0.39, "reference_sites_in_r²SCAN": [{"neighbours": "4 Si at 2.53 Å"}]}, {"line": "Si 2p", "atom": "Si3", "which": "the Si whose bonds the defect changes most, or one of several such, which is on or near a site of its own, 2.3 Å from the nearest part of the defect", "neighbours_in_r²SCAN": "1 Pt at 2.35 Å and 3 Si at 2.36 to 2.37 Å", "against": "the line of Si in the perfect crystal", "no_value": {"r²SCAN": "With the core hole, the far atoms feel about half of the usual charge or less, by a rough test of ours. So unless a filled defect level is only polarised, the valence band may have given the defect much of an electron, leaving a hole spread over the cell, whose energy this cell can't give."}}], "structure_in_r²SCAN": {"shape": "One Pt lies on a 4-fold site of Si, with 3 Si at 2.35 Å and 1 Sn at 2.59 Å. One Sn lies on a 4-fold site of Si, with 3 Si at 2.55 to 2.56 Å and 1 Pt at 2.59 Å. Those two atoms are 2.59 Å apart.", "largest_force_eV_per_Å": 0.02, "triplet_above_the_closed_shell_at_this_structure_and_k_point_eV": 0.47, "nearest_and_most_shifted_atoms": {"columns": "atom, x, y and z (Å from the defect's middle), and initial-state shift (eV; Pt 4f, Si 2p and Sn 3d) from its own site in the perfect crystal, or for one of the defect's own atoms from its reference", "rows": ["Pt1 -0.769 0.739 -0.737 +0.67", "Sn2 0.770 -0.739 0.737 +0.91", "Si3 0.747 2.004 -2.006 +0.98", "Si4 -2.011 -0.764 -2.055 +0.86", "Si5 -2.014 2.056 0.765 +0.85", "Si6 2.218 -2.201 -0.775 +0.53", "Si7 2.218 0.774 2.200 +0.53", "Si8 -0.752 -2.193 2.193 +0.52", "Si9 -3.353 3.372 -0.657 +0.51", "Si10 -3.352 0.657 -3.372 +0.51", "Si11 -0.642 3.358 -3.358 +0.51", "Si12 -3.342 0.610 2.096 +0.57", "Si13 -3.341 -2.095 -0.610 +0.57", "Si14 3.493 -3.479 0.740 +0.49", "Si15 3.493 -0.740 3.478 +0.49", "Si16 0.750 -3.477 3.477 +0.46", "Si17 -0.584 3.373 2.107 +0.56", "Si18 -0.584 -2.108 -3.374 +0.56", "Si19 2.106 3.354 -0.601 +0.56"]}, "references": {"Pt_Si(0)": "One Pt lies on a 4-fold site of Si, with 4 Si at 2.33 to 2.35 Å.", "Sn_Si(0)": "One Sn lies on a 4-fold site of Si, with 4 Si at 2.53 Å."}, "primitive_cell_Å": ["0.0000 2.7221 -2.7221", "-2.7221 -2.7221 0.0000", "0.0000 2.7221 2.7221"], "supercell_matrix": [[-3, -6, -3], [-3, 0, 3], [-3, 0, -3]], "nearest_image_Å": 16.3}, "run_times": ["r²SCAN relaxation in VASP, with core levels and a triplet's single point, 3 runs (216 atoms): 674 to 833 s each on 16 vCPUs (AMD EPYC, Intel Xeon).", "r²SCAN relaxation of the perfect cell in VASP, with core levels and Bader charges (216 atoms): 466 s on 16 vCPUs (AMD EPYC).", "r²SCAN single point in VASP, and its Bader charges in critic2 (216 atoms): 447 s on 16 vCPUs (Intel Xeon).", "r²SCAN single points without a core hole and with each, in VASP, from a semilocal warm-up, 4 runs (216 atoms): 386 to 2,956 s each on 16 vCPUs (AMD EPYC, Intel Xeon).", "HSE06 single point without a core hole, in VASP, from a semilocal warm-up, 3 runs (216 atoms): 883 to 1,424 s each on 16 vCPUs (AMD EPYC).", "HSE06 single point with a core hole, in VASP, from a semilocal warm-up, 3 runs (216 atoms): 870 to 1,201 s each on 16 vCPUs (AMD EPYC, Intel Xeon).", "PBEsol single points without a core hole and with each, in VASP, from a semilocal warm-up, 3 runs (216 atoms): 297 to 772 s each on 16 vCPUs (AMD EPYC, Intel Xeon).", "PBEsol single point without a core hole, in VASP, from a semilocal warm-up (216 atoms): 156 s on 16 vCPUs (AMD EPYC)."]}